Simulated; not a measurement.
{"material": "amorphous Sn₄₀Zn₂₉Al₁₈Ga₁₃ oxide", "nominal_atomic_percent": {"Al": 7.05, "Ga": 5.09, "O": 60.86, "Sn": 15.66, "Zn": 11.35}, "how_its_cells_were_made": "The learned potential PET-MAD-S 1.6 cooled 6 melts of about 99 atoms (starting temperature 3200 to 4200 K) at 70 to 91 K/ps, with its pressure corrected to DFT's, to 45% of their starting temperature, and then to 300 K in a few ps. VASP, in r²SCAN+rVV10 without spin, then relaxed each glass's atoms and volume at 0 K. Springs kept the hot anions from pairing. So fast a quench leaves more disorder than a real glass has, and the composition may really crystallise or unmix.", "cell": "Number 1 of 6. One cell's values scatter about the glass's.", "atoms_in_the_cell": {"Al": 7, "Ga": 5, "O": 61, "Sn": 16, "Zn": 11}, "structure": {"method": "A learned potential's quench, last relaxed in r²SCAN+rVV10 by our DFT code.", "cubic_cell_side_angstrom": 10.643, "positions_angstrom": {"Al": [[3.44, 9.16, 10.38], [1.69, 0.49, 8.44], [5.44, 5.03, 4.41], [2.89, 5.63, 5.93], [0.45, 4.6, 1.43], [2.8, 9.92, 2.46], [9.19, 9.55, 5.31]], "Ga": [[10.51, 9.18, 2.83], [7.22, 7.15, 1.97], [9.78, 6.99, 0.52], [5.27, 3.71, 7.46], [0.04, 6.43, 4.15]], "O": [[0.56, 0.76, 1.18], [5.99, 6.49, 5.4], [1.46, 9.84, 3.58], [0.98, 5.8, 2.68], [1.29, 6.62, 5.51], [4.23, 9.27, 3.23], [3.47, 7.37, 6.34], [3.14, 1.03, 4.97], [8.82, 6.21, 1.93], [8.11, 0.35, 6.18], [6.59, 1.49, 9.89], [4.45, 3.68, 3.3], [5.11, 9.6, 0.26], [8.68, 8.36, 6.46], [7.53, 8.86, 1.15], [0.34, 10.18, 8.98], [2.47, 8.91, 1.13], [5.21, 9.27, 5.94], [0.27, 9.68, 5.98], [9.57, 4.99, 4.34], [0.38, 5.71, 0.07], [3.69, 5.57, 0.7], [1.98, 3.98, 5.65], [6.69, 3.45, 1.47], [3.29, 0.95, 2.08], [6.5, 7.7, 8.34], [1.2, 1.54, 6.97], [3.81, 6.13, 4.06], [10.23, 8.77, 1.04], [6.92, 4.04, 4.71], [0.59, 2.06, 4.02], [1.57, 2.19, 9.33], [5.43, 4.93, 8.82], [3.91, 2.37, 7.68], [6.39, 5.62, 2.85], [8.25, 4.32, 9.77], [6.53, 8.25, 3.39], [0.18, 4.28, 7.93], [9.48, 10.51, 3.7], [5.56, 1.7, 5.32], [6.94, 2.75, 7.39], [9.04, 1.92, 9.01], [8.82, 7.18, 9.64], [1.68, 3.42, 1.52], [9.8, 8.03, 4.04], [8.68, 0.97, 1.04], [8.35, 2.4, 3.53], [4.18, 2.56, 0.25], [8.05, 5.44, 7.43], [2.96, 0.18, 9.77], [9.58, 3.55, 1.64], [6.42, 6.54, 0.33], [6.24, 0.88, 2.62], [4.46, 4.47, 5.93], [3.58, 7.94, 9.14], [8.31, 9.87, 9.22], [5.54, 0.08, 8.04], [2.65, 5.23, 7.93], [9.27, 2.84, 6.13], [0.59, 7.62, 8.18], [2.65, 10.06, 7.16]], "Sn": [[7.96, 2.62, 0.11], [1.24, 0.58, 5.18], [1.96, 3.31, 7.67], [5.96, 9.7, 2.09], [8.09, 4.42, 3.04], [9.9, 1.61, 2.59], [1.67, 8.28, 6.72], [8.93, 3.69, 7.88], [7.17, 5.99, 9.19], [4.85, 7.88, 4.58], [4.98, 2.24, 2.06], [4.47, 0.42, 6.37], [7.48, 0.75, 8.16], [7.49, 2.19, 5.34], [9.85, 10.43, 10.51], [2.26, 1.85, 0.53]], "Zn": [[4.71, 1.22, 9.5], [6.73, 8.78, 9.97], [5.44, 5.03, 1.09], [3.79, 6.01, 9.48], [2.88, 5.77, 2.35], [3.56, 2.92, 4.84], [9.43, 8.4, 8.21], [0.82, 5.87, 8.82], [0.08, 3.64, 5.15], [4.8, 8.23, 7.65], [7.51, 6.95, 6.32]]}}, "density": {"method": "The volume that VASP's r²SCAN+rVV10 gave after the learned potential's quench.", "known_error": "It was 4% from the measured density (root mean square) in 45 oxide glasses and dense films.", "g_per_cm3": 5.69}, "thermal_conductivity": {"method": "Calculated by the harmonic theory of Allen and Feldman, in r²SCAN+rVV10 without spin, by our plane-wave PAW DFT code. That relaxed the cell's atoms again at its volume, to 0.003 eV/Å, and found its force constants by perturbation theory, at 500 eV and Γ. They were interpolated to 4×4×4 wavevectors, with the long-ranged forces of the Born charges. A mode's diffusivity sums its couplings to the others by the heat flux, and we gave that sum's delta function a Gaussian's standard deviation of 1.2 meV, which is four spacings of the lower half of the modes. The modes have Bose–Einstein statistics, and the structure is frozen at every temperature. Anharmonicity, the long free paths of sound waves, any electrons' heat and a film's interfaces are left out.", "known_error": "It usually reads low, and it failed its check on films. For about 55 bulk oxide glasses at room temperature, it gave a median 0.8 of the measured value, and 0.65 to 1.1 for eight in ten. About a quarter of those were measured as diffusivities, which we multiplied by our own heat capacities. For 19 oxide and nitride films the median was 0.8 too, but that range was 0.5 to 1.6, and it predicted the changes between one laboratory's films no better than assuming none. In–Zn and In–Ga–Zn oxides read 0.45 to 0.75, and no oxide of Hf or Zr could be checked. Other temperatures are nearly unchecked, and the cold values can be much lower still, as Si₃N₄'s was at 100 K.", "at_300_k_w_per_m_k": 0.752, "along_x_y_and_z_at_300_k_w_per_m_k": [0.691, 0.813, 0.752], "by_temperature_w_per_m_k": {"100 K": 0.401, "150 K": 0.537, "200 K": 0.634, "250 K": 0.703, "300 K": 0.752, "400 K": 0.813, "500 K": 0.847, "600 K": 0.867}}, "dielectric_response": {"method": "Perturbation theory in r²SCAN+rVV10 by our DFT code, on a shifted 2×2×2 mesh, with the ions' part from the harmonic modes at Γ. One soft mode can dominate that part in a cell.", "known_error": "These weren't themselves checked against measurements. In 356 oxide cells both constants were a median 2% above those of a method in VASP, whose static constant erred by about 25% against measured oxides. That one was 1.6 to 1.8 times too high for five of nine films with much La or Zr, and only 0.4 to 0.6 of the four highest measured constants, those of Nb₂O₅, SrTa₂O₆, LaLuO₃ and a bismuth borate.", "electronic_dielectric_constant": 3.85, "static_dielectric_constant": 13.3, "mean_born_charges_e": {"Al": 2.93, "Ga": 2.92, "O": -2.0, "Sn": 3.95, "Zn": 2.17}}, "run_times": ["r²SCAN+rVV10 relaxation, perturbation theory with a field and Allen–Feldman sums in our DFT code (100 atoms): 559 s on 16 vCPUs (AMD EPYC)."]}